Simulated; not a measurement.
{"formula": "V4OF11", "space_group": "P1", "property": "magnetic ground state among collinear orders", "method": {"name": "r²SCAN+U (U = 1 eV on V)", "program": "dft", "known_error": "On oxides and halides with a U in our tests, it told rightly whether a magnet has a net moment or is an antiferromagnet in 158 of 184, missed measured ordered moments by 0.3 μB on average, and gave an order to 10 of 11 that really have none. Its competing phases and elements may have used any of our builds. Put on one zero, their energies agreed within 0.13 meV per atom in nine of ten, but about one magnetic run in fifty ended in another state."}, "notes": ["The moments are spins alone, and a site's is that within a sphere whose radius is about 0.4 of its atom's shortest bond.", "A label such as V1 counts that element's sites, in the structure's order.", "In our tests on five chlorides and bromides, the gap in r²SCAN with a U was up to 1.5 eV too narrow. We have tested no fluoride, whose gap may be several eV too narrow."], "caution": "Some of these results are doubtful; see the notes after them.", "structure": {"cell": {"a": 5.064, "b": 5.336, "c": 17.003, "alpha": 88.67, "beta": 81.93, "gamma": 61.59}, "sites": [["V", "1a", 0, 0, 0], ["V", "1a", -0.0009, 0.4947, 0.4983], ["V", "1a", 0.2327, 0.3501, 0.1201], ["V", "1a", 0.2509, 0.8719, 0.6254], ["V", "1a", 0.4951, 0.7387, 0.2459], ["V", "1a", 0.5039, 0.2601, 0.7575], ["V", "1a", 0.7439, 0.6185, 0.872], ["V", "1a", 0.7475, 0.1165, 0.3719], ["O", "1a", 0.0838, 0.1678, 0.0841], ["O", "1a", 0.5637, 0.411, 0.8313], ["F", "1a", 0.016, 0.1856, 0.5626], ["F", "1a", -0.0135, 0.8023, 0.4333], ["F", "1a", 0.0069, 0.6917, 0.0636], ["F", "1a", 0.0673, 0.9576, 0.2778], ["F", "1a", 0.0616, 0.4629, 0.7824], ["F", "1a", 0.0658, 0.6648, 0.5899], ["F", "1a", 0.4309, 0.7784, 0.9632], ["F", "1a", 0.4244, 0.5688, 0.1564], ["F", "1a", 0.4234, 0.0856, 0.6648], ["F", "1a", 0.4271, 0.2813, 0.4655], ["F", "1a", 0.4891, 0.0526, 0.1844], ["F", "1a", 0.5073, 0.4283, 0.31], ["F", "1a", 0.5011, 0.938, 0.8129], ["F", "1a", 0.4941, 0.5434, 0.6822], ["F", "1a", 0.5725, 0.7126, 0.5313], ["F", "1a", 0.5644, 0.9015, 0.3383], ["F", "1a", 0.5683, 0.2226, 0.0324], ["F", "1a", 0.9262, 0.8414, 0.9093], ["F", "1a", 0.9326, 0.3258, 0.4052], ["F", "1a", 0.9331, 0.5205, 0.2134], ["F", "1a", 0.9229, 0.0175, 0.7174], ["F", "1a", 0.9842, 0.3108, 0.9335]], "relaxed_in": "r²SCAN+U (U = 1 eV on V)", "starting_structure": "a calculated one from the Materials Project"}, "values": {"magnetic_order": "ferromagnetic", "kind_of_order_is_decided_in_this_method": false, "net_moment_μB_per_formula_unit": 7.0, "magnetisation_T": 0.41, "site_moments_μB": {"V1": 1.44, "V2": 1.53, "V3": 0.9, "V4": 1.53, "V5": 1.53, "V6": 0.88, "V7": 1.45, "V8": 1.53, "O1": -0.19, "O2": -0.18, "F21": 0.03}, "list_of_orders": [{"order": "spins opposed in none of the V6–V7 pairs at 3.46 Å, none of the V1–V3 pairs at 3.46 Å, none of the V6–V7 pairs at 3.65 Å, none of the V3–V5 pairs at 3.66 Å, none of the V5–V8 pairs at 3.70 Å, none of the V2–V8 pairs at 3.70 Å, none of the V2–V4 pairs at 3.71 Å and all of the V4–V6 pairs at 3.72 Å", "energy_meV_per_magnetic_atom": -0.2}, {"order": "parallel spins", "energy_meV_per_magnetic_atom": 0}, {"order": "spins opposed in none of the V6–V7 pairs at 3.46 Å, none of the V1–V3 pairs at 3.46 Å, none of the V6–V7 pairs at 3.65 Å, all of the V3–V5 pairs at 3.66 Å, none of the V5–V8 pairs at 3.70 Å, none of the V2–V8 pairs at 3.70 Å, none of the V2–V4 pairs at 3.71 Å and none of the V4–V6 pairs at 3.72 Å", "energy_meV_per_magnetic_atom": 1.1}, {"order": "spins opposed in all of the V6–V7 pairs at 3.46 Å, all of the V1–V3 pairs at 3.46 Å, all of the V6–V7 pairs at 3.65 Å, all of the V3–V5 pairs at 3.66 Å, all of the V5–V8 pairs at 3.70 Å, all of the V2–V8 pairs at 3.70 Å, all of the V2–V4 pairs at 3.71 Å and all of the V4–V6 pairs at 3.72 Å", "energy_meV_per_magnetic_atom": 35}]}, "ground_state": {"method": "r²SCAN+U", "program": "dft", "energy_above_hull_meV_per_atom": 2}, "notes_on_the_results": {"notes": ["By their coarse meshes of k-points, the list's energies can be several meV off.", "The magnetic order is undecided, since the lowest states are too close to rank with confidence. One of them has opposed spins and no net moment, and the values are for another. The pairs that O or F bridges at over 140° are V–O–V at 3.46 Å (151 to 153°); and V–F–V at 3.65 to 3.81 Å (140 to 150°).", "No state is clearly lower than this one, of those found from 50 collinear starts. The list's distances and energies, per V, are from rougher runs with fewer k-points, on the structure relaxed from parallel spins. With the full k-points, and relaxed only where that promised a gain, the best other state lies 0.2 meV per V lower. That is so slight that parallel spins are shown by convention. The best other state turns over less often than the simplest orders do, as with two layers up and two down, or unevenly, as with one spin in four. Against parallel spins, the lowest of the simplest lies at +1.9 meV per V in the rougher runs. In the rougher runs, an opposed order at +2.6 meV per V has a gap in r²SCAN+U that is 0.31 eV wider than parallel spins'. The list leaves out further states, from +1.7 up.", "The electrons with a U may settle in several states, and this is the lowest that a search found in this cell."]}}